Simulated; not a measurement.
{"formula": "CuHgI3", "space_group": "C2/m", "property": "relaxed structure and formation energy", "method": {"name": "r²SCAN+rVV10", "program": "dft", "known_error": "On layered crystals in our tests, it missed measured formation enthalpies by 0.08 eV per atom and volumes by 1.9% on average. Its competing phases and elements may have used any of our builds. Put on one zero, their energies agreed within 0.13 meV per atom in nine of ten, but about one magnetic run in fifty ended in another state."}, "notes": ["The values with spin–orbit coupling rest on a further run, with no atom moved. All the others leave it out.", "The hull is built from a list of measured and predicted phases of these elements, in the same method. Most of those were relaxed by a learned potential and then loosely by DFT, which in a few left the potential's cell as it was.", "In our tests the cohesive energies of 22 transition metals missed by 0.4 eV per atom on average, and a compound carries its elements' errors in proportion.", "A label such as I1 counts that element's sites, in the structure's order.", "The formation energy is relative to fcc Cu, solid Hg and solid I₂.", "Our list of phases has no other structure of this formula, so none was compared.", "r²SCAN binds monovalent Cu in halides too weakly against divalent Cu and the metal, by 0.3 to 0.5 eV for each Cu atom in our tests against measurement. So it makes the real CuCl, CuBr and CuI unstable, and halides with less Cu too stable.", "r²SCAN+rVV10 puts Cu's and Ag's filled d levels too high, so such a compound's gap is typically 1 to 2 eV too narrow, and can close."], "structure": {"cell": {"a": 14.096, "b": 4.289, "c": 11.97, "beta": 97.86}, "sites": [["Cu", "4i", 0.1974, 0, 0.3173], ["Hg", "4i", 0.4107, 0, 0.219], ["I", "4i", 0.1319, 0, 0.9322], ["I", "4i", 0.3601, 0, 0.432], ["I", "4i", 0.3769, 0, 0.767]], "relaxed_in": "r²SCAN+rVV10", "before_relaxation": {"source": "a calculated one from the Alexandria database", "space_group": "C2/m", "cell": {"a": 15, "b": 4.41, "c": 13.363, "beta": 99.36}, "sites": [["Cu", "4i", 0.1942, 0, 0.3171], ["Hg", "4i", 0.4153, 0, 0.2208], ["I", "4i", 0.1293, 0, 0.9148], ["I", "4i", 0.3549, 0, 0.4079], ["I", "4i", 0.3827, 0, 0.744]]}}, "values": {"formation_energy_eV_per_atom": -0.216, "energy_above_hull_meV_per_atom": 61, "cohesive_energy_eV_per_atom": 2.06, "band_gap_eV": 1.11, "gap_is_direct": false, "least_direct_gap_eV": 1.16, "density_g_per_cm3": 5.97, "volume_Å3_per_atom": 35.84, "magnetic_order": "none", "formation_energy_with_spin_orbit_eV_per_atom": -0.21, "band_gap_with_spin_orbit_eV": 1.09, "least_direct_gap_with_spin_orbit_eV": 1.17, "dimensions_of_bonding": 2, "is_polar": false, "nearest_neighbours_Å": {"Cu–I": 2.51, "Hg–I": 2.74}, "neighbours": {"Cu": "3 I (1 at 2.51 and 2 at 2.54 Å) and 1 Hg at 3.37 Å [CuI₃ trigonal plane]", "Hg": "4 I (1 at 2.74, 2 at 2.82 and 1 at 2.97 Å) and 1 Cu at 3.37 Å [HgI₄ tetrahedron, angles 99 to 123°]", "I1": "2 Hg at 2.82 Å (99° apart)", "I2": "1 Cu at 2.51 Å and 1 Hg at 2.74 Å (Cu–I–Hg 80°)", "I3": "2 Cu at 2.54 Å (116° apart) and 1 Hg at 2.97 Å"}, "lowest_mixture_of_other_formulas": [{"formula": "HgI2", "space_group": "Cmc2_1", "share_of_atoms": 0.6, "formation_energy_eV_per_atom": -0.332, "structure_is_from": "the Materials Project"}, {"formula": "Cu4I5", "space_group": "I-4", "share_of_atoms": 0.36, "formation_energy_eV_per_atom": -0.215, "structure_is_from": "OQMD"}, {"formula": "Cu", "share_of_atoms": 0.04}], "energy_above_that_mixture_meV_per_atom": 61}, "notes_on_the_results": {"notes": ["DFT reaches this structure both by itself and after a learned potential has taken the relaxation's first steps. No distortion of lower symmetry was looked for, except any that an order of spins or orbitals brings, so the crystal may be unstable against one.", "Through its 3 I, Cu shares corners with 2 Cu (Cu–I–Cu 116°) and 3 Hg. Through its 4 I, Hg shares corners with 3 Cu and 2 Hg (Hg–I–Hg 99°).", "The strongest bonds, judged by their lengths, form layers, and the shortest contact between those is Cu–I at 3.86 Å.", "No lower state came from starting with parallel or opposed spins.", "The band gap is indirect, from the zone-boundary point k = (0, 0, 0.5) to Γ. At their nearest, the two edges' k-points lie 0.26 Å⁻¹ apart. The least direct gap lies at Γ. Here k is in the reciprocal axes of the conventional cell."]}, "run_times": {"relaxation_and_ground_state": ["The learned potential PET-MAD, first guess at the structure, which DFT may not use (10 atoms): 16 s on 4 vCPUs (AMD EPYC).", "r²SCAN+rVV10 single point, 5 runs (10 atoms): from 11 s (25 k-points, light settings) to 33 s (24 k-points, spin-polarised) on 4 vCPUs (Intel Xeon), summing to 1.8 min.", "r²SCAN+rVV10 relaxation, 4 runs (10 atoms): from 9 s (120 k-points, 2 steps) to 18 s (25 k-points, 6 steps) on 16 vCPUs (Intel Xeon), summing to 52 s.", "r²SCAN+rVV10 single point with band energies (10 atoms, 36 k-points, bands at 62 k-points): 13 s on 16 vCPUs (Intel Xeon).", "r²SCAN+rVV10 single point with band energies (10 atoms, 36 k-points, bands at 11 k-points): 19 s on 4 vCPUs (Intel Xeon).", "r²SCAN+rVV10+SOC single point with band energies (10 atoms, 25 k-points, bands at 10 k-points): 15 s on 16 vCPUs (Intel Xeon).", "Together these used 31 vCPU-minutes."]}}